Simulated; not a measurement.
{"formula": "YMg2Zn", "space_group": "Cmcm", "property": "optical response and colour of a metal", "method": {"name": "r²SCAN", "program": "dft", "known_error": "In our tests on 21 metals, its reflectance near 633 nm missed the measured one by 4 percentage points in the median, but by 19 to 28 in copper, TiN and AuAl₂, and in an earlier test by 38 in VN."}, "notes": ["The spectrum is that of independent particles, without local fields or spin–orbit coupling. The free electrons' damping isn't calculated, but taken as 0.1 eV. The transitions between bands are smeared by 0.1 eV, and their lifetimes, which would smooth peaks and dips, are left out.", "A reflectance is a flat surface's at normal incidence, and the colour is that of its mirror reflection in daylight. They and ε are means over polarisations. The film is free-standing and has that mean ε, and the sunlight is AM1.5G. The sphere is far smaller than the wavelength, and a value for a range is a mean over photon energy.", "The lowest plasmon is taken as the first energy at which ε₁ rises through zero with an ε₂ under 2, or under 5 if that zero is sharp. The strongest peak of energy loss can lie far higher. Over 8 eV ε₁ often grazes zero, so the plasmon can be many eV wide, and another zero could have counted. Its energy hasn't been tested against measurement."], "structure": {"cell": {"a": 4.131, "b": 10.868, "c": 8.094}, "sites": [["Y", "4c", 0, 0.0576, 0.25], ["Mg", "8f", 0, 0.3551, 0.0545], ["Zn", "4c", 0, 0.7671, 0.25]], "relaxed_in": "r²SCAN", "starting_structure": "a calculated one from the Alexandria database"}, "values": {"unscreened_plasma_energy_of_free_electrons_eV": 3.75, "least_unscreened_plasma_energy_over_polarisations_eV": 2.94, "polarisation_of_plasmon_and_onset": "along a", "lowest_plasmon_eV": 11.87, "interband_onset_eV": null, "reflectance_percent": {"450 nm": 65, "550 nm": 77, "633 nm": 73, "650 nm": 73}, "permittivity_at_633_nm": {"ε1": -16, "ε2": 20}, "interband_ε2": {"0.5 eV": 60, "0.75 eV": 69, "1 eV": 53, "1.25 eV": 39, "1.5 eV": 35, "2 eV": 20, "3 eV": 5.1, "5 eV": 6.0}, "plasmonic_quality_−ε1/ε2_at_633_nm": 0.78, "colour_CIELAB": {"L*": 90, "a*": -6, "b*": 8, "C*": 10}, "sunlight_absorbed_by_an_opaque_piece_percent": 29, "daylight_through_a_10_nm_film_percent": 26, "width_of_hyperbolic_range_eV": 0.0, "absorption_of_a_small_sphere_in_water_um2_per_um3": {"400 to 700 nm": 25, "700 to 1350 nm": 3.4}, "mean_interband_ε2_from_800_to_2500_nm": 51}, "ground_state": {"method": "r²SCAN", "program": "dft", "energy_above_hull_meV_per_atom": 31, "magnetic_order": "none"}, "notes_on_the_results": {"notes": ["The free electrons' plasma energy is 3.75 eV (4.7 along a, 2.9 along b and 3.4 along c). The plasmon is given for light polarised along a, where the crystal conducts best. With the transitions between bands, the lowest plasmon lies at 11.87 eV, where that polarisation's ε₁ rises through zero and ε₂, with the free electrons' part, is 0.24.", "Up to 8 eV, the mean ε₂ of the transitions between bands has a local peak of 7.6 at 4.4 eV. For light polarised along a, the ε₂ of the transitions between bands is already over 1 at 0.3 eV, the lowest energy that is looked at, so no onset is given. A clear window, in which it stays under 1 just above the plasmon, is looked for only where the plasmon lies under 5 eV.", "At 633 nm, by axis, ε is −15 + 21i along a, −18 + 11i along b and −14 + 28i along c. Depending on the polarisation, it reflects 71% along a, 79% along b and 69% along c, a contrast of 10 points.", "Between 0.5 and 5 eV, a small sphere of it in water absorbs with its most prominent peak at 3.22 eV, where its cross-section for each volume is 68 μm² per μm³ and ε is −3.5 + 4.3i for the polarisation that absorbs most. By 5 eV that cross-section has risen further, to 92. The sphere's plasmon needs ε₁ near −3.5 and a small ε₂.", "From 3.36 eV to 4.29 eV, ε₁ is negative for one polarisation and positive for another, and that is the widest of several such stretches. But to count as hyperbolic it has to be larger in size than ε₂ in both, and no such range is 0.05 eV wide. Within that stretch it comes nearest at 3.52 eV, where ε is −1.0 + 5.7i along a, 0.55 + 6.7i along b and −1.3 + 5.5i along c."]}, "run_times": {"this_property": ["r²SCAN single point with independent-particle optics (8 atoms, 384 k-points, 106 bands, k·p interpolation between the k-points): 86 s on 4 vCPUs (AMD EPYC)."]}}